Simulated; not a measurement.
{"formula": "GeS", "space_group": "P4/nmm", "property": "phonon spectrum", "method": {"name": "harmonic phonons by finite displacements in r²SCAN+rVV10", "program": "Our DFT code for the forces and phonopy 4.13 for the interpolation, with our own scripts for the force constants and sums", "known_error": "In our tests of r²SCAN, 11 of 136 crystals with a measured structure had an imaginary mode, and in 7 crystals whose lowest mode was at 20i to 73i cm⁻¹, VASP's lay within 9 cm⁻¹ of it."}, "notes": ["The force constants are from frozen waves at 10 distinct wavevectors, on a superlattice that is at least 15 Å across.", "The LO–TO splitting is from Born charges and ε∞ found by perturbation theory in our DFT code with r²SCAN.", "The optical frequencies at Γ are without the shift of the longitudinal modes.", "The zone's boundary is listed only where a wave doubles the cell.", "The dispersion's lines are in the reciprocal axes of the conventional cell, and run from Γ up to the wave that doubles the primitive cell. A point with * is interpolated, which is least sure for the lowest branches, and can make a real mode imaginary. At ζ = 0 the longitudinal modes have their shift for that direction.", "A negative frequency is an imaginary one."], "caution": "Some of these results are doubtful; see the notes after them.", "structure": {"origin_choice": 2, "cell": {"a": 3.836, "c": 5.617}, "sites": [["Ge", "2c", 0.25, 0.25, 0.2139], ["S", "2c", 0.25, 0.25, 0.7858]], "relaxed_in": "r²SCAN+rVV10", "starting_structure": "a guess, made by putting other elements into another crystal's structure, and relaxing or resizing it with learned potentials"}, "values": {"has_imaginary_modes": true, "most_imaginary_frequency_cm-1": -138, "most_imaginary_at": "Γ", "highest_frequency_cm-1": 315, "optical_frequencies_at_gamma_cm-1": [-138, -138, -35, -35, 120, 153, 153, 215, 260], "highest_longitudinal_frequency_at_gamma_cm-1": 309, "frequencies_at_zone_boundary_cm-1": {"Z": [-125, -125, -36, -36, 8, 8, 73, 145, 154, 154, 274, 311], "M": [-103, -103, -45, -45, 86, 86, 102, 102, 168, 168, 225, 225], "A": [-91, -91, -45, -45, 100, 100, 111, 111, 170, 170, 278, 278], "X": [76, 76, 88, 88, 147, 147, 211, 211, 214, 214, 257, 257], "R": [79, 79, 97, 97, 168, 168, 213, 213, 232, 232, 285, 285]}, "dispersion_cm-1": {"(ζ, 0, 0)": {"ζ = 0": [-138, -35, -35, 0, 0, 0, 120, 153, 153, 215, 228, 260], "ζ = 1/8*": [-84, 9, 13, 56, 64, 64, 121, 151, 154, 217, 236, 266], "ζ = 1/4*": [42, 45, 52, 100, 115, 120, 158, 164, 165, 222, 251, 271], "ζ = 3/8*": [65, 69, 71, 106, 135, 141, 186, 186, 213, 224, 256, 266], "ζ = 1/2": [76, 76, 88, 88, 147, 147, 211, 211, 214, 214, 257, 257]}, "(ζ, ζ, 0)": {"ζ = 0": [-138, -35, -35, 0, 0, 0, 120, 153, 153, 215, 228, 260], "ζ = 1/8*": [-107, 22, 24, 53, 82, 83, 120, 148, 163, 218, 259, 266], "ζ = 1/4": [-94, -10, 59, 73, 104, 116, 122, 153, 203, 211, 244, 254], "ζ = 3/8*": [-99, -20, 75, 80, 90, 92, 97, 164, 173, 173, 233, 238], "ζ = 1/2": [-103, -103, -45, -45, 86, 86, 102, 102, 168, 168, 225, 225]}, "(0, 0, ζ)": {"ζ = 0": [-138, -138, -35, -35, 0, 0, 0, 120, 153, 153, 215, 309], "ζ = 1/8*": [-134, -134, -36, -36, -32, -32, 20, 123, 155, 155, 223, 312], "ζ = 1/4*": [-126, -126, -49, -49, -36, -36, 44, 131, 157, 157, 243, 315], "ζ = 3/8*": [-123, -123, -45, -45, -23, -23, 65, 141, 155, 155, 264, 314], "ζ = 1/2": [-125, -125, -36, -36, 8, 8, 73, 145, 154, 154, 274, 311]}}, "density_of_states": {"bin_width_cm-1": 20, "percent_of_modes": [1, 4, 6, 10, 9, 7, 8, 8, 8, 5, 6, 4, 6, 6, 4, 1], "percent_imaginary": 7.4}, "mean_frequency_cm-1": null, "zero_point_energy_meV_per_atom": null, "vibrational_entropy_J_per_K_mol_atoms": null, "isochoric_heat_capacity_J_per_K_mol_atoms": null}, "ground_state": {"method": "r²SCAN+rVV10", "program": "our DFT code", "energy_above_hull_meV_per_atom": 110, "magnetic_order": "none"}, "notes_on_the_results": {"notes": ["There are imaginary modes at 6 of the 10 wavevectors that were calculated. The lowest calculated mode is 138i cm⁻¹ at Γ. It has 69% of its kinetic energy on S and 31% on Ge, and moves the atoms mostly perpendicular to c. S moves furthest. So the crystal would distort at 0 K, unless zero-point motion prevents it. Heat can make such a structure stable, which harmonic phonons can't show.", "The sums over the modes don't count as values, since they need every mode to be real. With every imaginary mode, which is 7.4% of all, taken as a real one of the same size, the sums over the zone give a mean frequency of 144 cm⁻¹, a zero-point energy of 26.9 meV per atom, and at 298 K an entropy of 39.5 and a heat capacity of 23.7 J/(K·mol of atoms).", "The remaining notes are on the crystal's structure and ground state.", "Another structure of this formula, a measured one (COD 2107064) in space group Pnma, lies 90 meV per atom below the crystal.", "At its size, the gap in r²SCAN+rVV10 is typically 20 to 40% too narrow, by our tests, and can be under half the real one."]}, "run_times": {"this_property": ["Our DFT code, r²SCAN+rVV10 single point (4 atoms, 864 k-points): 12 s on 4 vCPUs (AMD EPYC).", "Our DFT code, r²SCAN+rVV10 single point, 24 runs: from 7 s (4 atoms, 864 k-points) to 36 s (16 atoms, 216 k-points) on 16 vCPUs (AMD EPYC), summing to 8.6 min.", "Our DFT code, r²SCAN DFPT permittivity and Born charges with their ground state (4 atoms, 256 k-points, 1,372-point k-mesh for the density and further k-points of its own for the field's response): 2.5 min on 4 vCPUs (AMD EPYC).", "phonopy, phonon spectrum and thermal properties from given force constants (4 atoms): 2 s on 4 vCPUs (AMD EPYC).", "phonopy, phonon density of states from given force constants (4 atoms): 2 s on 4 vCPUs (AMD EPYC).", "phonopy, phonon dispersion from given force constants (4 atoms): 2 s on 4 vCPUs (AMD EPYC).", "Together these used 2.5 vCPU-hours."]}}